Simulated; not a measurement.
{"fragment": "SiClCH3", "formula": "SiCH3Cl", "face": "tetragonal WSi₂(112)", "about": "Part of a network of reactions for the thermal atomic layer deposition of WSi2 on itself. The slab was cut from the crystal at rev-vdW-DF2's lattice (a = 3.226, c = 7.858 Å), and is 8.4 Å thick, with its lowest 57% of atoms held and Si outermost. In rev-vdW-DF2 it had the lowest surface energy of 19 endings of 9 low-index faces that aren't polar, each in its smallest cell, at chemical potentials midway between those of the film's equilibria with its two neighbouring solids. In rev-vdW-DF2's tests of this slab with Cl, CO and an adatom, a finer k-mesh than the energies' moved an energy of adsorption by up to 0.005 eV (0.3%), a wider cell (where the site was the same) by 0.04 eV (2.4%), and more held layers by 0.09 eV (5.5%), where the percentages are of those energies' mean size. Its outer atoms shift off their symmetric places, in patterns that lie within 0.02 eV a cell of one another. The film is taken to be this form of the crystal, though it may grow in another, or be amorphous.", "method": "Plane-wave PAW DFT. rev-vdW-DF2 made the structures and vibrations, from starts that learned potentials proposed, and r²SCAN+rVV10, optB88-vdW and RPBE are single points on those structures. optB88-vdW is close kin to rev-vdW-DF2, so their agreement shows little, and RPBE has no dispersion, so it binds large fragments too weakly. A star marks what is adsorbed. Each fragment is alone in its cell on a clean face, where a film that grows is crowded and rough. Energies are electronic, with no zero-point energy unless they say so. The slab is W24Si60, with its lowest 48 atoms held, in a cell of 1.24 nm² by 25 Å, with a dipole correction. Its k-mesh is 2×2 shifted for structures and 3×3 for energies, which are extrapolated from a Gaussian smearing of 0.2 eV. Each energy had a search for lower electronic states. rev-vdW-DF2's also tested for a magnet, and the other methods have spin only where it found one. Free molecules and solids were relaxed in rev-vdW-DF2 too, in cells and meshes of their own, and each method has one cutoff for them and the slab. Atoms count as bonded within 1.22 times the sum of their covalent radii plus 0.1 Å, and hollows of different stacking aren't told apart. Wavenumbers are with the slab held still, so by the reduced mass the stretch of a bond to one of its atoms is too low, by up to about half where that atom is much the lighter.", "search": "The learned potential PET-MAD relaxed 112 starts, which were made by docking it at random sites. It then tried 64 changes to the lowest. Another learned potential relaxed 144 more starts. DFT relaxed 5 of the proposed structures.", "known_errors": ["Against 9 binding energies of H, O and small molecules on Ru, Rh and Ir, derived from measurements, the mean absolute error was 0.33 eV (29% of the mean size) in rev-vdW-DF2, 0.49 (43%) in r²SCAN+rVV10, 0.33 (29%) in optB88-vdW and 0.29 (25%) in RPBE. In rev-vdW-DF2, all of them were too strong. RPBE's error is mostly that of NH₃ and two alkanes, which it binds too weakly or not at all. In rev-vdW-DF2, 7 differences between them of over 0.2 eV (0.61 on average) were 25% off, and 100% had the right sign. So rev-vdW-DF2 missed our pass mark (0.2 eV and 25%, with differences under 50% off and 85% right in sign). Trends between faces are barely tested. No measured case had a halogen, a precursor or a large ligand, or was on Mo or a compound.", "A random 75 early fragments were searched again, about three times as hard and from another seed. In rev-vdW-DF2 that found a state over 0.1 eV lower (3% of a mean formation energy) in 6 of them, by at most 0.8 eV. The larger ones among them had had about 50 to 65 starts on PET-MAD, where later ones have 112."], "first_starts_that_became_something_else_on_PET-MAD": {"SiCH3* + Cl*": 9}, "formation_energy_eV": {"reaction": "CH4(g) + SiH4(g) + HCl(g) → SiClCH3* + 3 H2(g)", "rev-vdW-DF2": -1.44, "r²SCAN+rVV10": -1.53, "optB88-vdW": -1.43, "RPBE": -0.58, "range": "0.95 eV, 76% of their mean size (0.10 eV without RPBE)", "signs": "agree"}, "in_rev-vdW-DF2": {"bonded": "Si to 1 Si and 1 W", "bonds_to_the_slab_Å": {"Si5–Si(s)": [2.28], "Si5–W(s)": [2.58]}, "own_bonds_Å": {"C1–H2": 1.1, "C1–H3": 1.1, "C1–H4": 1.1, "C1–Si5": 1.88, "Si5–Cl6": 2.12}, "bader_charge_e": 0.09, "bader_charges_e": {"C1": -0.72, "H2": 0.02, "H3": 0.03, "H4": 0.02, "Si5": 1.48, "Cl6": -0.76}, "work_function_eV": {"clean": 4.63, "with_it": 4.64}, "d_band_centre_of_the_bonded_atoms_when_clean_eV": -0.31, "largest_move_of_a_slab_atom_Å": 0.26, "wavenumbers_cm-1": "44 75 115 128 170 196 239 293 467 691 755 780 1226 1389 1397 2927 3002 3025", "poses_and_their_eV_above_it_on_the_structures_mesh": [["Si to 1 Si and 1 W", 0.0], ["Si to 1 Si and 1 W", 0.03], ["Si to 1 Si and 1 W", 0.05], ["Si to 2 Si", 0.14]], "structure_Å": "C1 0.00 0.00 2.53; H2 -0.91 0.37 2.04; H3 -0.28 -0.55 3.44; H4 0.62 0.86 2.83; Si5 0.97 -1.11 1.37; Cl6 2.50 -1.95 2.56; W(s) 1.38 -0.74 -1.15; Si(s) -0.14 -2.67 0.13"}, "run_times": ["a search for a fragment's poses with the learned potential PET-MAD (90 atoms): 392 s on 16 vCPUs (AMD EPYC).", "relaxations with a learned potential, and not DFT (90 atoms): 34 s on one shared H100.", "rev-vdW-DF2 relaxation of a slab, 6 runs (84 to 90 atoms): 26 to 198 s each on 16 vCPUs (AMD EPYC).", "rev-vdW-DF2 single point on a slab, with a search for lower electronic states, 3 runs (84 to 90 atoms): 16 to 293 s each on 16 vCPUs (AMD EPYC).", "r²SCAN+rVV10 single point on a slab, with a search for lower electronic states, 2 runs (84 to 90 atoms): 82 to 166 s each on 16 vCPUs (AMD EPYC).", "optB88-vdW single point on a slab, with a search for lower electronic states, 2 runs (84 to 90 atoms): 29 to 51 s each on 16 vCPUs (AMD EPYC).", "RPBE single point on a slab, with a search for lower electronic states, 2 runs (84 to 90 atoms): 19 to 41 s each on 16 vCPUs (AMD EPYC).", "rev-vdW-DF2 force constants of an adsorbate by finite differences in the DFT code (90 atoms): 709 s on 16 vCPUs (AMD EPYC)."]}